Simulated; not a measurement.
{"formula": "Ag3Mg2USe6", "space_group": "C2/m", "property": "refractive index and optical absorption", "method": {"name": "r²SCAN by independent particles, moved to HSE06's gap, without excitons, local fields, phonons or spin–orbit coupling", "program": "dft", "known_error": "We have no test on magnets, and in our tests on 54 other crystals with direct gaps over 1.2 eV, it missed the refractive index measured below the gap by 3% on average."}, "notes": ["In a magnet one shift for all transitions is crude, and those within an ion's own shell, which colour many such crystals, are missing. With uranium, spin–orbit coupling could lower the edge by anything from almost nothing to about 1.2 eV, and no value from this spectrum is corrected for that. If p, d or f levels of uranium form a band edge, spin–orbit coupling mixes them, which can brighten a weak or forbidden transition, though not one that parity forbids. r²SCAN misplaces the f levels of uranium, so the transitions from or to them are unreliable.", "Spin–orbit coupling, which is left out, splits a partly filled f shell, and may change the gap and this spectrum markedly.", "The onsets share the error of HSE06's gap. We have no test on such magnets, and in our tests on four magnetic dioxides of actinides HSE06 missed the measured gap by 0.3 eV on average.", "The remaining notes are on the crystal's structure and ground state.", "A partly filled 5f shell has several states in r²SCAN, and a calculation can end in one that is up to 0.1 eV per atom above the lowest, with another gap and another ranking of the magnetic orders.", "The ground state's moments on uranium are the spins alone, without the orbital moments that spin–orbit coupling brings. The real moments on uranium, and their order, may be quite different, or they may vanish.", "r²SCAN puts the filled 5f levels of uranium too high and the empty ones too low, so the real gap may be much wider than r²SCAN's.", "r²SCAN can choose the wrong magnetic order, or give one to a crystal that really has none."], "values": {"refractive_index_at_long_wavelengths": 3.03, "electronic_permittivity": 9.15, "refractive_index_at_589_nm": 3.53, "refractive_index_at_589_nm_by_polarisation": {"at 51° from b": 3.38, "at 40° from b": 3.52, "at 33° from a": 3.68}, "birefringence_at_long_wavelengths": 0.064, "birefringence_at_589_nm": 0.302, "abbe_number": null, "onset_of_direct_absorption_at_1_per_μm_eV": 1.61, "onset_above_band_gap_eV": 0.19, "onset_of_direct_absorption_at_10_per_μm_eV": 1.78, "direct_absorption_at_589_nm_per_μm": 18, "efficiency_of_an_ideal_solar_cell_0.5_μm_thick_by_direct_absorption_percent": 26.2}, "structure": {"cell": {"a": 6.915, "b": 11.931, "c": 6.829, "beta": 108.2}, "sites": [["Ag", "2a", 0, 0, 0], ["Ag", "4g", 0, 0.3498, 0], ["Mg", "4h", 0, 0.1701, 0.5], ["U", "2d", 0, 0.5, 0.5], ["Se", "4i", 0.2298, 0, 0.7283], ["Se", "8j", 0.2409, 0.3311, 0.74]], "relaxed_in": "r²SCAN", "starting_structure": "a calculated one from the Alexandria database"}, "ground_state": {"method": "r²SCAN", "program": "dft", "energy_above_hull_meV_per_atom": 24, "magnetic_order": "antiferromagnetic"}, "notes_on_the_results": {"notes": ["Every transition is moved up by 0.63 eV, which makes the least direct gap 1.53 eV, as in HSE06. The band gap in HSE06 is 1.41 eV, and without phonons nothing is absorbed between the two.", "The transition across r²SCAN's least direct gap is weak: its Kane energy 2|p|²/m is 0.01 eV, as a mean over polarisations. The first transition at that point whose mean Kane energy is 1 eV or more lies 2.85 eV higher.", "The polarisations' onsets lie close together: their spread, from where one reaches 1 per μm to where all do, is 0.04 eV.", "Up to 9 eV, the mean ε₂, smoothed by 0.1 eV, has peaks of 7.5 at 2.4 eV and 9.8 at 6.1 eV.", "Light of 589 nm lies above the direct gap, so the index there is the real part of a complex one, which we haven't tested and which can change fast with the wavelength. The mean index doesn't rise from 656 nm to 486, where it is 3.65 and 3.01, so it has no Abbe number.", "Sunlight (AM1.5G) offers 32.3 mA/cm² above the band gap of 1.41 eV, of which a film 500 nm thick on a mirror, with no reflection at its front, absorbs 25.6 by direct transitions. With only the radiative loss of a perfect absorber with that gap, a film's efficiency would be 26.2%."]}, "run_times": {"this_property": ["HSE06 single point with band energies, 2 runs (24 atoms, 18 k-points, bands at 12 k-points, spin-polarised): 20 to 26 min each on 32 vCPUs (Intel Xeon).", "PBEsol+U single point, 2 runs (24 atoms, 9 k-points, spin-polarised): 2.1 to 2.6 min each on 4 vCPUs (Intel Xeon).", "PBEsol+U search for the lowest filling of the orbitals (24 atoms, 9 k-points, spin-polarised, light settings): 14 min on 4 vCPUs (Intel Xeon).", "r²SCAN single point with independent-particle optics, 2 runs (24 atoms, 90 k-points, spin-polarised): 84 s (1 k-point for the optics, 59 empty bands) and 2.0 h (124 empty bands, k·p interpolation between the k-points) on 16 vCPUs.", "Together these used 59 vCPU-hours."]}}